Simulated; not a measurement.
{"formula": "Sn3Se2S", "space_group": "P-3m1", "property": "relaxed structure and formation energy", "method": {"name": "r²SCAN+rVV10", "program": "our DFT code", "known_error": "On compounds with a large volume per atom in our tests, it missed measured formation enthalpies by 0.06 eV per atom and volumes by 1.7% on average. Its competing phases and elements may have used any of our builds. Put on one zero, their energies agreed within 0.13 meV per atom in nine of ten, but about one magnetic run in fifty ended in another state."}, "notes": ["A learned potential took the relaxation's first steps, and DFT finished it. No distortion of lower symmetry was looked for, except any that an order of spins or orbitals brings, so the crystal may be unstable against one.", "The values with spin–orbit coupling rest on a further run, with no atom moved. All the others leave it out. In our tests on six compounds, our DFT code and VASP differed by 0.01 eV per atom on average in the coupling's effect on the formation energy.", "The hull is built from a list of measured and predicted phases of these elements, in the same method. Most of those were relaxed by a learned potential and then loosely by DFT, which in a few left the potential's cell as it was.", "A label such as Sn1 counts that element's sites, in the structure's order.", "The formation energy is relative to grey Sn, trigonal Se and orthorhombic S₈.", "Our list of phases has no other structure of this formula, so none was compared.", "Its two gaps alone don't show whether spin–orbit coupling has inverted the bands."], "caution": "Some of these results are doubtful; see the notes after them.", "values": {"formation_energy_eV_per_atom": -0.432, "energy_above_hull_meV_per_atom": 61, "cohesive_energy_eV_per_atom": 3.58, "band_gap_eV": 0.0, "states_at_fermi_level_per_eV_per_atom": 0.011, "unenhanced_sommerfeld_coefficient_mJ_per_K2_per_mol_of_atoms": 0.03, "density_g_per_cm3": 5.84, "volume_Å3_per_atom": 25.88, "magnetic_order": "none", "formation_energy_with_spin_orbit_eV_per_atom": -0.421, "band_gap_with_spin_orbit_eV": 0.17, "dimensions_of_bonding": 3, "is_polar": false, "nearest_neighbours_Å": {"Sn–S": 2.91, "Sn–Se": 2.98}, "neighbours": {"Sn1": "6 Se at 2.99 Å [SnSe₆ octahedron]", "Sn2": "3 S at 2.91 Å and 3 Se at 2.98 Å [SnS₃Se₃ octahedron]", "Se": "6 Sn (3 at 2.98 and 3 at 2.99 Å)", "S": "6 Sn at 2.91 Å"}, "lowest_mixture_of_other_formulas": [{"formula": "SnSe", "space_group": "Pnma", "share_of_atoms": 0.667, "formation_energy_eV_per_atom": -0.478, "structure_is_from": "the Materials Project"}, {"formula": "SnS", "space_group": "Pnma", "share_of_atoms": 0.333, "formation_energy_eV_per_atom": -0.522, "structure_is_from": "the Materials Project"}], "energy_above_that_mixture_meV_per_atom": 61}, "structure": {"cell": {"a": 4.182, "c": 10.251}, "sites": [["Sn", "1a", 0, 0, 0], ["Sn", "2d", "1/3", "2/3", 0.3423], ["Se", "2d", "1/3", "2/3", 0.8286], ["S", "1b", 0, 0, 0.5]], "relaxed_in": "r²SCAN+rVV10", "before_relaxation": {"source": "a calculated one from the Open Quantum Materials Database", "space_group": "P-3m1", "cell": {"a": 4.236, "c": 10.364}, "sites": [["Sn", "1a", 0, 0, 0], ["Sn", "2d", "1/3", "2/3", 0.3428], ["Se", "2d", "1/3", "2/3", 0.8283], ["S", "1b", 0, 0, 0.5]]}}, "notes_on_the_results": {"notes": ["The states at the Fermi level are averaged over about 0.1 eV. The mesh of k-points doesn't resolve so few, so they and the Sommerfeld coefficient are only rough.", "Through its 6 Se, Sn1 shares edges with 12 Sn, and corners with 6 Sn (Sn–Se–Sn 180°). Through its 3 Se and 3 S, Sn2 shares edges with 12 Sn, and corners with 6 Sn (Sn–S/Se–Sn 180°).", "The relaxed crystal is itself among the listed phases, one from OQMD.", "No moments survive from a start with parallel spins.", "Any gap is under 0.05 eV, as the valence and conduction bands touch or nearly do. They are at most 0.02 eV apart.", "Its bands, in r²SCAN+rVV10, touch or overlap only slightly, and that functional can close a real gap."]}, "run_times": {"relaxation_and_ground_state": ["The learned potential PET-MAD, first guess at the structure, which DFT may not use (6 atoms): 16 s on 4 vCPUs (AMD EPYC).", "Our DFT code, r²SCAN+rVV10 single point (6 atoms, 72 k-points, spin-polarised): 7 s on 4 vCPUs (AMD EPYC).", "Our DFT code, r²SCAN+rVV10 relaxation (6 atoms, 144 k-points, 6 steps): 16 s on 4 vCPUs (AMD EPYC).", "Our DFT code, r²SCAN+rVV10 relaxation (6 atoms, 243 k-points, 4 steps): 7 s on 16 vCPUs (AMD EPYC).", "Our DFT code, r²SCAN+rVV10 single point with band energies, 5 runs (6 atoms, 144 k-points): from 10 s (bands at 104 k-points) to 13 s (bands at 90 k-points) on 4 vCPUs (AMD EPYC), summing to 55 s.", "Our DFT code, r²SCAN+rVV10 single point with band energies (6 atoms, 144 k-points, bands at 452 k-points): 13 s on 16 vCPUs (AMD EPYC).", "Our DFT code, r²SCAN+rVV10 single point with density of states (6 atoms, 144 k-points, 1,152-point k-mesh for the density of states): 12 s on 4 vCPUs (AMD EPYC).", "Our DFT code, r²SCAN+rVV10+SOC single point with density of states (6 atoms, 144 k-points, 1,152-point k-mesh for the density of states): 14 s on 16 vCPUs (AMD EPYC).", "Our DFT code, r²SCAN+rVV10+SOC single point with band energies, 2 runs (6 atoms, 144 k-points): 6 s (bands at 10 k-points) and 17 s (with a search for the band edges over many further k-points) on 16 vCPUs (AMD EPYC).", "Together these used 22 vCPU-minutes."]}}